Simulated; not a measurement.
{"formula": "Zn5Te4S", "space_group": "Imm2", "property": "point defect", "of": {"defect": "Te on S's site"}, "method": {"name": "r²SCAN+rVV10 supercell at one k-point, searched from several starting structures in PBEsol, corrected for its size, and set against HSE06's band edges", "program": "VASP 6.6.1, with our DFT code for the band edges and the permittivity, and pydefect 0.10.1 for the correction"}, "notes": ["Charges from +2 to −2 were calculated, in a supercell of 50 atoms whose images lie 10.3 Å apart. There, at one mean-value k-point, away from Γ, VASP relaxed 15 defect structures with PBEsol, and then, with r²SCAN+rVV10, the best at each charge that the defect held. A relaxation stops, often at its first step in the second functional, once it is predicted to gain under 4 meV more in the first or 8 meV in the second, and that gain is counted. One that runs out of steps may have up to 50 meV left. The size correction (after Kumagai and Oba) uses a static permittivity of 10.1 to 10.5 by axis.", "An electron that might trap itself beside it wasn't sought. Only the nearest neighbours are listed, so longer bonds may be left out.", "The remaining notes are on the crystal's structure and ground state.", "The gap in r²SCAN+rVV10 is typically 20 to 30% too narrow, by our tests.", "With spin–orbit coupling a gap in r²SCAN+rVV10 is usually too narrow, so it needn't be nearer the real one than the gap without."], "caution": "Some of these results are doubtful; see the notes after them.", "values": {"host_band_gap_eV": 1.97, "stable_charges": [0], "transition_levels": [], "formation_energy_with_fermi_level_at_valence_band_top_eV": {"0": -0.24}, "formation_energy_with_fermi_level_in_mid_gap_eV": -0.24, "growth_for_these_energies": {"favours_the_defect": "most", "chemical_potentials_from_elements_at_0_K_eV": {"Te": 0.0, "S": -0.88}, "in_equilibrium_with": ["the phases into which the crystal would decompose, in its place", "solid ZnS from the Materials Project", "solid ZnTe from the Materials Project"]}}, "structure": {"cell": {"a": 4.204, "b": 21.059, "c": 5.909}, "sites": [["Zn", "2a", 0, 0, 0], ["Zn", "4d", 0, 0.2007, 0.0522], ["Zn", "4d", 0, 0.4113, 0.0535], ["Te", "4d", 0, 0.0953, 0.2894], ["Te", "4d", 0, 0.3048, 0.2916], ["S", "2b", 0, 0.5, 0.2928]], "relaxed_in": "r²SCAN+rVV10", "starting_structure": "a calculated one, made by putting other elements into a structure from the Materials Project or the Crystallography Open Database and relaxing it with the learned potential PET-OMat"}, "ground_state": {"method": "r²SCAN+rVV10", "program": "our DFT code", "energy_above_hull_meV_per_atom": 30, "magnetic_order": "none"}, "notes_on_the_results": {"notes": ["Its formation energy is below zero at every Fermi level, so either the crystal takes up this defect in bulk, or a competing phase that would limit it isn't listed.", "Aligned by the mean electrostatic potential, HSE06's valence-band top lies 0.25 eV below r²SCAN+rVV10's, and its conduction-band bottom 0.25 eV above r²SCAN+rVV10's, whose gap is 1.46 eV with the supercell's settings. These values leave out spin–orbit coupling, which narrows the ground state's gap by 0.16 eV. Unless it is said below, a deep level stays put while those edges move, so its depth changes by that edge's shift.", "The defect is neutral at every Fermi level, with no level in the gap.", "At a charge of 0, it has 4 Zn at 2.58 to 2.66 Å, where S had 4 Zn at 2.34 to 2.43 Å.", "These energies put the crystal 30 meV per atom above its competing phases of other formulas, which is within the functional's error, so it is taken as level with them, which narrows the chemical potentials' range or fixes them."], "on_the_method": {"known_error": "This sort of defect wasn't checked systematically, but donors' levels deeper than 0.1 eV were 0.4 eV from measured ones on average, and anion vacancies' 0.6 eV; formation energies were 0.5 eV off for Schottky and Frenkel pairs, nearly all in halides, and a like calculation of neutral oxygen vacancies was 0.8 eV off."}}, "run_times": {"this_property": ["Our DFT code, r²SCAN single point, 2 runs (10 atoms): 11 s (40 k-points) and 23 s (200 k-points) on 4 vCPUs (AMD EPYC).", "Our DFT code, r²SCAN single point with band energies, 3 runs (10 atoms): from 10 s (40 k-points, bands at 8 k-points) to 23 s (40 k-points, bands at 60 k-points) on 4 vCPUs, summing to 46 s.", "Our DFT code, HSE06 single point with band energies (10 atoms, 48 k-points, bands at 1 k-point): 91 s on 16 vCPUs (AMD EPYC).", "Our DFT code, r²SCAN DFPT Γ-point phonons, permittivity and Born charges with their ground state (10 atoms, 64 k-points, 432-point k-mesh for the density and further k-points of its own for the field's response): 7.2 min on 4 vCPUs (Intel Xeon Platinum 8488C).", "pydefect, finite-size charge corrections, 12 runs: 2 to 3 s each on 4 vCPUs (AMD EPYC), summing to 25 s.", "Its runs, timed or not, include those on the perfect crystal, and any on an element, but not those behind its hull of competing phases."]}}